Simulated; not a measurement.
{"formula": "Ba5In3Ga2Sn", "space_group": "P-6m2", "property": "relaxed structure and formation energy", "method": {"name": "r²SCAN", "program": "dft", "known_error": "On alloys and other crystals with few anions or none in our tests, it missed measured formation enthalpies by 0.05 eV per atom and volumes by 1.5% on average. Its competing phases and elements may have used any of our builds. Put on one zero, their energies agreed within 0.13 meV per atom in nine of ten, but about one magnetic run in fifty ended in another state."}, "notes": ["A learned potential took the relaxation's first steps, and DFT finished it. No distortion of lower symmetry was looked for, except any that an order of spins or orbitals brings, so the crystal may be unstable against one.", "The values with spin–orbit coupling rest on a further run, with no atom moved. All the others leave it out.", "The hull is built from a list of measured and predicted phases of these elements, in the same method. Most of those were relaxed by a learned potential and then loosely by DFT, which in a few left the potential's cell as it was.", "The states at the Fermi level are averaged over about 0.1 eV.", "A label such as Ba1 counts that element's sites, in the structure's order.", "Our list of phases has no other structure of this formula, so none was compared.", "r²SCAN puts grey tin, the reference for Sn, about 0.1 eV per atom too far below white tin, the metal (against the real difference in Mehl et al., arXiv:2010.07168). So a metal's formation energy can be about 0.1 eV too high for each Sn atom, as our fit to measured intermetallics also finds, with a wide scatter. That changes its energy above the hull only where elemental Sn is a competing phase."], "values": {"formation_energy_eV_per_atom": -0.616, "energy_above_hull_meV_per_atom": 35, "cohesive_energy_eV_per_atom": 3.01, "band_gap_eV": 0.0, "states_at_fermi_level_per_eV_per_atom": 0.28, "unenhanced_sommerfeld_coefficient_mJ_per_K2_per_mol_of_atoms": 0.67, "density_g_per_cm3": 5.67, "volume_Å3_per_atom": 34.34, "magnetic_order": "none", "formation_energy_with_spin_orbit_eV_per_atom": -0.619, "band_gap_with_spin_orbit_eV": 0.0, "states_at_fermi_level_with_spin_orbit_per_eV_per_atom": 0.29, "dimensions_of_bonding": 3, "is_polar": false, "nearest_neighbours_Å": {"In–Ga": 2.85, "Ba–Ga": 3.47, "Ba–Sn": 3.59}, "neighbours": {"Ba1": "2 Ga at 3.47 Å, 3 Sn at 3.59 Å and 6 Ba at 4.24 Å", "Ba2": "3 Ga at 3.59 Å, 1 Sn at 3.63 Å, 6 In at 3.70 Å and 4 Ba (3 at 3.84 and 1 at 4.01 Å)", "Ba3": "3 Ga at 3.79 Å, 3 In at 3.80 Å, 7 Ba (3 at 3.84, 3 at 4.24 and 1 at 4.53 Å) and 3 Sn at 4.24 Å", "In": "2 Ga at 2.85 Å, 4 In (2 at 3.02 and 2 at 3.20 Å) and 6 Ba (4 at 3.70 and 2 at 3.80 Å) [icosahedron]", "Ga": "3 In at 2.85 Å and 7 Ba (1 at 3.47, 3 at 3.59 and 3 at 3.79 Å)", "Sn": "11 Ba (3 at 3.59, 2 at 3.63 and 6 at 4.24 Å)"}, "lowest_mixture_of_other_formulas": [{"formula": "BaGa2", "space_group": "P6/mmm", "share_of_atoms": 0.273, "formation_energy_eV_per_atom": -0.577, "structure_is_from": "the Materials Project"}, {"formula": "BaIn2", "space_group": "Imma", "share_of_atoms": 0.273, "formation_energy_eV_per_atom": -0.655, "structure_is_from": "the Materials Project"}, {"formula": "Ba2Sn", "space_group": "Pnma", "share_of_atoms": 0.273, "formation_energy_eV_per_atom": -0.769, "structure_is_from": "the Materials Project"}, {"formula": "BaIn", "space_group": "Cmcm", "share_of_atoms": 0.182, "formation_energy_eV_per_atom": -0.579, "structure_is_from": "the Materials Project"}], "energy_above_that_mixture_meV_per_atom": 35}, "structure": {"cell": {"a": 6.219, "c": 11.279}, "sites": [["Ba", "1a", 0, 0, 0], ["Ba", "2h", "1/3", "2/3", 0.3221], ["Ba", "2i", "2/3", "1/3", 0.2008], ["In", "3k", 0.8285, 0.1715, 0.5], ["Ga", "2g", 0, 0, 0.3075], ["Sn", "1c", "1/3", "2/3", 0]], "relaxed_in": "r²SCAN", "before_relaxation": {"source": "a calculated one from the Open Quantum Materials Database", "space_group": "P-6m2", "cell": {"a": 6.261, "c": 11.328}, "sites": [["Ba", "1a", 0, 0, 0], ["Ba", "2h", "1/3", "2/3", 0.3217], ["Ba", "2i", "2/3", "1/3", 0.1991], ["In", "3k", 0.829, 0.171, 0.5], ["Ga", "2g", 0, 0, 0.3023], ["Sn", "1c", "1/3", "2/3", 0]]}}, "notes_on_the_results": {"notes": ["The formation energy is relative to bcc Ba, tetragonal In, α-Ga and grey Sn.", "No moments survive from a start with parallel spins."]}, "run_times": {"relaxation_and_ground_state": ["The learned potential PET-MAD, first guess at the structure, which DFT may not use (11 atoms): 12 s on 4 vCPUs (AMD EPYC).", "r²SCAN single point, 4 runs (11 atoms): from 14 s (144 k-points, light settings) to 25 s (320 k-points) on 4 vCPUs (AMD EPYC), summing to 85 s.", "r²SCAN relaxation (11 atoms, 144 k-points, 4 steps): 14 s on 16 vCPUs (AMD EPYC).", "r²SCAN single point with band energies (11 atoms, 196 k-points, bands at 84 k-points): 18 s on 16 vCPUs (AMD EPYC).", "r²SCAN single point with density of states (11 atoms, 75 k-points, 600-point k-mesh for the density of states): 26 s on 4 vCPUs (AMD EPYC).", "r²SCAN+SOC single point with density of states (11 atoms, 75 k-points, 600-point k-mesh for the density of states): 33 s on 16 vCPUs (AMD EPYC).", "Together these used 26 vCPU-minutes."]}}